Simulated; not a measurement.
{"formula": "Ag2VO2(AsO4)", "space_group": "P-1", "property": "doping limits", "method": {"name": "r²SCAN supercells of the charged native defects, at one k-point, corrected for their size, and set against HSE06's band edges", "program": "VASP 6.6.1, with our DFT code for the band edges and the permittivity, and pydefect 0.10.1 for the correction", "known_error": "Where two crystals' limits differed by 0.75 eV or more, the one with the lower value had reached the higher measured carrier density in 26 of 26 p-type pairs, mostly against three oxides, and 36 of 47 n-type ones, and in wide gaps the limits can be too hopeful by 0.7 eV or more."}, "notes": ["The limits are from vacancies of Ag, V, As and O; the vacancy of a whole AsO₄ ion; interstitial Ag, V, As and O; the antisites O on Ag, O on V, O on As, Ag on O, V on O, V on Ag, As on O, As on Ag, Ag on V and As on V. Of the sites of O, only three were calculated. Net charges are in brackets, with any spin. With its electrons paired, each is taken at its usual charges, or, if it has none, at growing charges of both signs, up to one that is too great for it, and beyond 4 only as far as its ions' full charges lead. Unpaired electrons are tried where one of those states has a level for them. A listed state needn't be the defect's stable one anywhere in the gap, and at a high charge may include carriers that the host traps beside it. No molecular ion was calculated as an interstitial. The supercell has 100 atoms, and its images lie 9.8 Å apart. There, at one mean-value k-point, away from Γ, VASP relaxed 207 defect structures with PBEsol, and then, with r²SCAN, each defect's best at each charge that it held. A relaxation stops, often at its first step in the second functional, once it is predicted to gain under 4 meV more in the first or 8 meV in the second, and that gain is counted. One that runs out of steps may have up to 50 meV left. The size correction (after Kumagai and Oba) uses a static permittivity of 9 to 27 by axis.", "A limit is the Fermi level at which the first of these native defects costs nothing, and says nothing of whether a dopant dissolves or is shallow.", "Aligned by the mean electrostatic potential, HSE06's valence-band top lies 0.77 eV below r²SCAN's, and its conduction-band bottom 0.49 eV above r²SCAN's, whose gap is 1.65 eV with the supercell's settings. HSE06 can make a gap this wide too narrow, and both limits too hopeful. In our tests the limits were up to 0.7 eV too hopeful in main-group oxides and nitrides, and the gaps fell shortest in salts, while those of titanates and a tantalate were about right. The chemical potentials are bounded by the crystal's competing phases, calculated in our DFT code with r²SCAN at 0 K, and by O₂ at 1000 K and 1 bar, with free energies from CODATA and the NIST-JANAF tables. Any lower form of its own formula is ignored.", "The remaining notes are on the crystal's structure and ground state.", "r²SCAN puts Cu's and Ag's filled d levels too high, so such a compound's gap is typically 0.8 to 1.5 eV too narrow, and can close."], "caution": "The crystal's structure or ground state is in some doubt; see the notes after the results.", "structure": {"cell": {"a": 6.424, "b": 6.376, "c": 7.098, "alpha": 92.69, "beta": 115.85, "gamma": 89.47}, "sites": [["Ag", "2i", 0.1098, 0.3851, 0.2106], ["Ag", "2i", 0.3136, 0.5956, 0.6514], ["V", "2i", 0.1196, 0.08, 0.7296], ["As", "2i", 0.3461, 0.8504, 0.1906], ["O", "2i", 0.0022, 0.7952, 0.4999], ["O", "2i", 0.1653, 0.9966, 0.2579], ["O", "2i", 0.2103, 0.2685, 0.9083], ["O", "2i", 0.2259, 0.8114, 0.926], ["O", "2i", 0.3963, 0.6191, 0.3075], ["O", "2i", 0.4075, 0.0053, 0.7201]], "relaxed_in": "r²SCAN", "starting_structure": "a calculated one from the Materials Project"}, "values": {"host_band_gap_eV": 2.91, "p_type_limit_above_valence_band_eV": null, "n_type_limit_below_conduction_band_eV": 0.85, "growth_for_these_limits": "the best for each doping", "are_only_lower_bounds": true}, "ground_state": {"method": "r²SCAN", "program": "our DFT code", "energy_above_hull_meV_per_atom": 1, "magnetic_order": "none"}, "notes_on_the_results": {"notes": ["p-type limit: not settled, since a calculation gave no energy for V on Ag (4+), which might pin first. The structures that did settle put it at 1.16 eV or more, counted from the valence-band top into the gap. With the Fermi level at that value, interstitial Ag (+) costs nothing. This is with chemical potentials, counted from the elements at 0 K, of −0.01 eV for Ag, −5.98 eV for V, −1.62 eV for As and −1.10 eV for O, in equilibrium with O₂ gas at 1000 K and 1 bar, solid AgAsO₃ from the Materials Project, solid AgV₃O₈ from the Materials Project, solid Ag₃AsO₄ (structure by analogy) and solid AgV₃O₈ from Alexandria. The limit depends on how stable solid Ag₃AsO₄ really is, for which only a predicted structure was used.", "In that growth, with the Fermi level at the valence-band top, the formation energies, in the order in which the donors would pin it, are −1.16 eV for interstitial Ag (+), −1.50 eV for As on Ag (2+), −2.19 eV for interstitial As (3+), −0.57 eV for Ag on O (+), −1.08 eV for interstitial As (2+, spin 1/2), −1.48 eV for the AsO₄ vacancy (3+), −1.39 eV for As on O (3+), −1.72 eV for interstitial V (4+, spin 1/2), −1.78 eV for interstitial V (5+), −0.25 eV for As on Ag (+, spin 1/2), −0.43 eV for As on O (2+, spin 1/2), −1.02 eV for V on O (5+), −0.03 eV for V on O (3+), 0.89 eV for V on O (2+, spin 1/2), 2.38 eV for As on O (+), 2.39 eV for O on Ag (+), 2.45 eV for V on O (+, spin 1) and 7.18 eV for O on As (+). For a lower form of V on O (5+) there is only a rough estimate from PBEsol, by which it would pin the Fermi level later. Interstitial Ag (+) has 2 O at 2.04 Å, and 2 Ag atoms have moved 0.9 to 1.1 Å away from it.", "n-type limit: 0.85 eV, counted from the conduction-band bottom into the gap. With the Fermi level there, the Ag vacancy (−) costs nothing. This is in the growth that favours n-type doping most, with chemical potentials, counted from the elements at 0 K, of 0.00 eV for Ag, −5.92 eV for V, −1.56 eV for As and −1.12 eV for O, in equilibrium with elemental Ag, solid AgAsO₃ from the Materials Project, solid AgV₃O₈ from the Materials Project, solid Ag₃AsO₄ (structure by analogy) and solid AgV₃O₈ from Alexandria.", "In that growth, with the Fermi level at the conduction-band bottom, the formation energies, in the order in which the acceptors would pin it, are −0.85 eV for the Ag vacancy (−), −0.57 eV for As on V (2−), −0.32 eV for O on Ag (3−), −0.30 eV for Ag on V (4−), −0.02 eV for interstitial O (2−), 0.28 eV for the As vacancy (5−), 0.62 eV for the V vacancy (5−), 0.53 eV for the V vacancy (4−, spin 1/2), 0.55 eV for the As vacancy (4−, spin 1/2), 0.46 eV for Ag on V (3−, spin 1/2), 2.62 eV for O on As (5−), 2.22 eV for O on As (4−, spin 1/2), 1.14 eV for O on Ag (2−, spin 1/2), 3.18 eV for O on V (3−), 1.06 eV for interstitial O (−, spin 1/2), 3.88 eV for O on As (3−), 1.50 eV for O on Ag (−), 3.38 eV for O on V (2−, spin 1/2), 4.42 eV for O on As (2−, spin 1/2), 2.32 eV for As on O (−), 2.64 eV for Ag on O (−), 4.68 eV for O on V (−), 5.19 eV for V on O (−) and 5.93 eV for O on As (−). Where a defect costs more at a greater charge, by these energies it never takes that charge with the Fermi level in the gap. For a lower form of V on O (−) and V on O (2−) there is only a rough estimate from PBEsol, by which each would pin the Fermi level later. Around the Ag vacancy (−), its 4 nearest O (at first 2.22 to 2.57 Å away) move by under 0.05 Å on average.", "The O vacancy (2+), the O vacancy (+), interstitial As (5+), interstitial As (4+), O on Ag (3+), O on Ag (2+), O on V (+), O on As (3+), O on As (2+), Ag on O (3+), Ag on O (2+), V on O (7+), V on O (6+), As on O (5+), As on O (4+), As on Ag (4+) and As on Ag (3+) are left out, since each doesn't hold that charge here, and takes electrons from the valence band or from distant atoms. O on V (5−), O on V (4−), O on As (7−), O on As (6−), Ag on O (3−), Ag on O (2−), V on O (3−), As on O (3−), As on O (2−) and As on V (−) are left out, since each doesn't hold that charge here, and gives electrons to the conduction band or to distant atoms. Whether a defect holds a charge was tested only in PBEsol or r²SCAN, so a state that is left out might be held with the Fermi level between r²SCAN's band edge and HSE06's. V on As wasn't calculated, being neutral at the ions' usual charges. But such an added ion may take another charge, so a limit may be too hopeful. A hole or an electron in a wide orbital that is made of a band's own states is taken to move with that band's edge from r²SCAN to HSE06. The formation energies above include that change, which is 0.97 eV for Ag on O (−).", "The remaining notes are on the crystal's structure and ground state.", "The crystal's relaxation moved far from the starting structure."]}, "run_times": {"this_property": ["Our DFT code, r²SCAN single point (20 atoms, 36 k-points): 11 s on 4 vCPUs (AMD EPYC).", "Our DFT code, HSE06 single point with band energies (20 atoms, 36 k-points, bands at 8 k-points): 3.4 min on 16 vCPUs (AMD EPYC).", "Our DFT code, r²SCAN single point with band energies (20 atoms, 72 k-points, bands at 4 k-points): 10 s on 16 vCPUs (AMD EPYC).", "Our DFT code, r²SCAN DFPT Γ-point phonons, permittivity and Born charges with their ground state (20 atoms, 72 k-points, further k-points of its own for the field's response): 2.2 min on 16 vCPUs (AMD EPYC).", "Our DFT code, r²SCAN DFPT Γ-point phonons with their ground state (20 atoms, 240 k-points): 4.2 min on 16 vCPUs (AMD EPYC).", "pydefect, finite-size charge corrections, 252 runs: 2 to 3 s each on 4 vCPUs (AMD EPYC), summing to 11 min.", "Its runs, timed or not, include those on the perfect crystal, and any on an element, but not those behind its hull of competing phases."]}}